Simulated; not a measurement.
{"formula": "Ag2HfF6", "space_group": "P4_2/mnm", "property": "band gap", "method": {"name": "HSE06, without phonons or spin–orbit coupling, but for the values that name the coupling", "program": "dft", "known_error": "In our tests on ten ionic halides to which it gave 4 to 6 eV, HSE06 was 1.1 to 2.6 eV narrower than the measured band gap."}, "notes": ["The change that spin–orbit coupling makes to the gap is from HSE06 made self-consistent with it."], "caution": "The crystal's structure or ground state is in some doubt; see the notes after the results.", "structure": {"cell": {"a": 5.301, "c": 10.68}, "sites": [["Ag", "4e", 0, 0, 0.3373], ["Hf", "2a", 0, 0, 0], ["F", "4f", 0.267, 0.267, 0], ["F", "8j", 0.3164, 0.3164, 0.3631]], "relaxed_in": "r²SCAN", "starting_structure": "a calculated one from the Alexandria database"}, "values": {"band_gap_eV": 4.31, "gap_type": "direct", "valence_top_at": "Γ", "conduction_bottom_at": "Γ", "least_direct_gap_eV": 4.31, "band_gap_with_spin_orbit_eV": 4.23, "least_direct_gap_with_spin_orbit_eV": 4.23}, "ground_state": {"method": "r²SCAN", "program": "dft", "energy_above_hull_meV_per_atom": 49, "band_gap_eV": 2.73, "band_gap_with_spin_orbit_eV": 2.66, "magnetic_order": "none"}, "notes_on_the_results": {"notes": ["The remaining notes are on the crystal's structure and ground state.", "The crystal lies 49 meV per atom above another structure of this formula, one built by analogy with a form of K₂HfF₆, in space group C2/c."]}, "run_times": {"this_property": ["HSE06 single point with band energies (18 atoms, 75 k-points, bands at 5 k-points): 55 s on 16 vCPUs (AMD EPYC).", "HSE06 single point (18 atoms, 16 k-points): 21 s on 16 vCPUs (AMD EPYC).", "HSE06+SOC single point (18 atoms, 16 k-points): 88 s on 16 vCPUs (AMD EPYC).", "Together these used 44 vCPU-minutes."]}}